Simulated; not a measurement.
{"material": "ScB₁₂ on Si(111)", "family": "metallic compounds on silicon and germanium", "design": {"semiconductor": "Si", "face": "(111)", "contact": "ScB12"}, "name": "ScB₁₂ on Si(111)", "semiconductor": "Si", "semiconductor_face": "(111)", "contact": "ScB12", "contact_structure": "relaxed from COD 1511397", "contact_space_group": "Fm-3m", "spin": "none, so any magnetic order is left out", "terminating_element": null, "segregated_element": null, "method": "Periodic cells of alternating semiconductor and contact, each with two interfaces and its own orientation of the contact, which takes the strain. The learned potential PET-MAD chose each cell's endings and arrangement. Our DFT code then relaxed all but the semiconductor's middle in r²SCAN (PAW, 480 eV). A barrier joins r²SCAN's Fermi level to the bulk's HSE06 band edges through the electrostatic potential in that middle, with spin–orbit coupling in the valence edge. It and the interface energy are means of the cell's two interfaces. The interface energy is against the bulk semiconductor and the strained contact, whose strain energy is the learned potential's, at the chemical potentials given, and against the pure element for any added atoms. A relaxation has settled once its forces are under 0.12 eV/Å and the next step promises under 0.03 eV, or once they are under 0.35 eV/Å and two steps have gained under 0.03 eV.", "check_against_measurements": {"summary": "This method failed its comparison with measurements on such contacts. Against published barriers of 12 compound contacts on Si and Ge, half of them sputtered nitrides and most with one reading, it was 0.30 eV off (root mean square). The difference between two contacts was 0.36 eV off, which is worse than the 0.26 eV of predicting none, and had the right sign in only 7 of 18 pairs that differ by 0.2 eV or more. Three of the nitrides, including the worst miss, had an amorphous layer at the interface, which the calculation lacks, but it fails without them too. SiGe and interface energies are unchecked. So these values are this method's, and aren't known to be a real contact's.", "properties": {}}, "notes": ["every interface is clean and at 0 K; the search lets the outer 3 to 4 Å of each crystal mix, which for a reactive metal can take up most or all of the contact, as that may be only 11 Å thick", "the search is short and can miss the lowest arrangement, and the barriers have no image lowering or band bending", "the k-mesh is shifted to leave out the zone's centre, so states at a band's very edge aren't sampled; a negative barrier means that the Fermi level lies in the band, and its size is rough", "VASP supplied the band edges' small steps from the k-mesh to the true extrema, and the spin–orbit shift"], "caution": "Some of these results are doubtful; see the notes after them.", "electron_barrier_eV": 0.08, "hole_barrier_eV": 1.04, "hse06_band_gap_eV": 1.12, "interface_energy_J_per_m2": 1.36, "values_are": "means over the cells", "cells_without_a_result": 0, "barrier_standard_error_eV": 0.1, "barrier_standard_error_is": "from the 0.14 eV by which such a contact's cells usually scatter", "chemical_potentials_against_the_elements_eV": {"Si": 0.0, "Sc": -1.49, "B": -0.12}, "cells": [{"contact_face": "(111)", "contact_strains_percent": [-2.8, -2.8], "area_angstrom2": 89.7, "formula": "B168Sc20Si112", "electron_barrier_eV": 0.08, "hole_barrier_eV": 1.04, "interface_energy_J_per_m2": 1.37, "depth_of_the_deepest_atom_whose_bonding_differs_from_the_bulks_angstrom": 3.9, "k_mesh": [4, 4, 1], "largest_force_eV_per_angstrom": 0.061, "relaxation_settled": true, "thickest_mixed_layer_angstrom": 0.8, "contact_atoms": 188, "contact_atoms_over_3.6_angstrom_from_the_semiconductors": 128, "structure_from_the_learned_potential": {"lattice_angstrom": [[-1.923, 9.993, 0.0], [-7.693, -6.662, 0.0], [0.818, -1.719, 41.457]], "species": ["B", "B", "B", "B", "B", "B", "B", "B", "B", "B", "B", "B", "B", "B", "B", "B", "B", "B", "B", "B", "B", "B", "B", "B", "B", "B", "B", "B", "B", "B", "B", "B", "B", "B", "B", "B", "Sc", "Sc", "Sc", "Sc", "B", "B", "B", "B", "B", "B", "B", "B", "B", "B", "B", "B", "Si", "Si", "Si", "Si", "Si", "Si", "Si", "Sc", "Sc", "Si", "Si", "Si", "Si", "Si", "Si", "Si", "Si", "Si", "Si", "Si", "Si", "Si", "Si", "Si", "Si", "Si", "Si", "Si", "Si", "Si", "Si", "Si", "Si", "Si", "Si", "Si", "Si", "Si", "Si", "Si", "Si", "Si", "Si", "Si", "Si", "Si", "Si", "Si", "Si", "Si", "Si", "Si", "Si", "Si", "Si", "Si", "Si", "Si", "Si", "Si", "Si", "Si", "Si", "Si", "Si", "Si", "Si", "Si", "Si", "Si", "Si", "Si", "Si", "Si", "Si", "Si", "Si", "Si", "Si", "Si", "Si", "Si", "Si", "Si", "Si", "Si", "Si", "Si", "Si", "Si", "Si", "Si", "Si", "Si", "Si", "Si", "Si", "Si", "Si", "Si", "Si", "Si", "Si", "Si", "Si", "Si", "Si", "Sc", "Sc", "Si", "Si", "Si", "Si", "Si", "Si", "Si", "B", "B", "B", "B", "B", "B", "B", "B", "B", "B", "B", "B", "Sc", "Sc", "Sc", "Sc", "B", "B", "B", "B", "B", "B", "B", "B", "B", "B", "B", "B", "B", "B", "B", "B", "B", "B", "B", "B", "B", "B", "B", "B", "B", "B", "B", "B", "B", "B", "B", "B", "B", "B", "B", "B", "B", "B", "B", "B", "B", "B", "B", "B", "B", "B", "B", "B", "Sc", "Sc", "Sc", "Sc", "B", "B", "B", "B", "B", "B", "B", "B", "B", "B", "B", "B", "B", "B", "B", "B", "B", "B", "B", "B", "B", "B", "B", "B", "B", "B", "B", "B", "B", "B", "B", "B", "B", "B", "B", "B", "B", "B", "B", "B", "B", "B", "B", "B", "B", "B", "B", "B", "Sc", "Sc", "Sc", "Sc", "B", "B", "B", "B", "B", "B", "B", "B", "B", "B", "B", "B"], "cartesian_positions_angstrom": [[-1.518, 2.734, -18.094], [-2.505, 7.671, -18.061], [-4.063, 8.243, -18.108], [-6.338, 4.371, -18.023], [-5.975, -5.05, -18.065], [-3.078, 3.267, -17.992], [-5.351, -0.538, -17.975], [-9.159, 3.76, -18.025], [-3.994, 0.542, -18.019], [-8.199, -1.202, -18.083], [-7.884, -2.835, -17.988], [-5.04, 5.508, -18.009], [-6.931, -0.041, -17.896], [-4.365, 2.156, -18.061], [-5.344, 7.132, -17.954], [-8.898, 2.136, -17.982], [-6.228, -3.328, -18.052], [-7.264, 1.618, -18.043], [-3.405, 4.942, -17.999], [-6.01, 2.68, -17.964], [-1.126, 1.047, -17.995], [-2.371, -0.047, -17.922], [-5.004, -2.226, -18.031], [-2.135, 5.998, -17.916], [-6.978, -5.328, -16.609], [-0.859, 2.115, -16.614], [-3.049, -1.881, -16.549], [-7.097, -3.605, -16.593], [-8.024, -0.382, -16.538], [-4.054, 3.055, -16.523], [-5.702, 3.678, -16.534], [-1.888, 7.068, -16.525], [-3.393, -0.164, -16.499], [-4.733, -1.297, -16.498], [-4.356, 4.811, -16.513], [-8.12, 1.387, -16.52], [-1.888, 4.343, -16.115], [-4.676, -3.932, -16.116], [-5.6, 1.089, -16.056], [-0.808, -0.59, -16.043], [-6.659, 3.756, -15.137], [-7.548, -1.285, -15.147], [-8.379, 3.991, -15.121], [-7.817, 2.388, -15.143], [-5.774, -1.536, -15.122], [-1.681, 1.94, -15.131], [-3.395, 2.331, -15.092], [-4.358, 7.511, -15.07], [-2.873, 0.636, -15.08], [-2.745, 6.849, -15.059], [-6.825, -2.901, -15.057], [-4.15, 5.769, -15.065], [-7.495, -4.598, -14.029], [-1.411, 5.996, -13.818], [-2.532, -0.918, -13.827], [-5.367, 4.793, -13.784], [-4.666, 2.551, -13.54], [-6.427, -0.47, -13.559], [-6.916, 1.779, -13.487], [-4.61, -2.634, -13.333], [-2.111, 3.348, -13.223], [-7.664, -4.503, -11.587], [-1.956, -1.086, -11.554], [-1.863, 5.611, -11.475], [-5.726, 5.441, -11.456], [-5.827, -1.088, -11.318], [-3.89, 2.217, -11.305], [-7.628, 2.192, -11.297], [-3.844, 6.68, -10.727], [-1.937, 9.967, -10.705], [-5.784, -3.39, -10.689], [-3.834, -0.027, -10.594], [-1.867, 3.332, -10.59], [-7.713, -0.004, -10.462], [-5.77, 3.324, -10.443], [-3.836, 6.676, -8.327], [-1.919, 9.991, -8.314], [-5.746, -3.338, -8.294], [-3.845, -0.006, -8.24], [-1.903, 3.331, -8.232], [-7.7, -0.001, -8.148], [-5.762, 3.35, -8.137], [-3.829, -2.23, -7.481], [-1.91, 1.095, -7.475], [-1.942, 7.787, -7.464], [-7.712, 4.447, -7.461], [-3.824, 4.475, -7.464], [-7.665, -2.235, -7.457], [-5.756, 1.108, -7.438], [-7.693, -2.221, -5.104], [-1.923, 7.773, -5.104], [-5.77, 1.11, -5.104], [-7.693, 4.442, -5.104], [-1.923, 1.11, -5.104], [-3.846, 4.442, -5.104], [-3.846, -2.221, -5.104], [-5.77, -1.11, -4.318], [-7.693, 2.221, -4.318], [-3.846, 2.221, -4.318], [-5.77, 5.552, -4.318], [-7.693, -4.442, -4.318], [-1.923, 5.552, -4.318], [-1.923, -1.11, -4.318], [-5.77, -1.11, -1.963], [-7.693, 2.221, -1.963], [-3.846, 2.221, -1.963], [-5.77, 5.552, -1.963], [-7.693, -4.442, -1.963], [-1.923, 5.552, -1.963], [-1.923, -1.11, -1.963], [-3.846, 0.0, -1.178], [-5.77, 3.331, -1.178], [-1.923, 3.331, -1.178], [-3.846, 6.662, -1.178], [-5.77, -3.331, -1.178], [-7.693, 0.0, -1.178], [-1.923, 9.993, -1.178], [-3.846, 0.0, 1.178], [-5.77, 3.331, 1.178], [-1.923, 3.331, 1.178], [-3.846, 6.662, 1.178], [-5.77, -3.331, 1.178], [-7.693, 0.0, 1.178], [-1.923, 9.993, 1.178], [-1.923, 1.11, 1.963], [-3.846, 4.442, 1.963], [-7.693, -2.221, 1.963], [-1.923, 7.773, 1.963], [-3.846, -2.221, 1.963], [-5.77, 1.11, 1.963], [-7.693, 4.442, 1.963], [-1.923, 1.11, 4.318], [-3.846, 4.442, 4.318], [-7.693, -2.221, 4.318], [-1.923, 7.773, 4.318], [-3.846, -2.221, 4.318], [-5.77, 1.11, 4.318], [-7.693, 4.442, 4.318], [-7.693, -4.442, 5.104], [-1.923, 5.552, 5.104], [-5.77, -1.11, 5.104], [-7.693, 2.221, 5.104], [-1.923, -1.11, 5.104], [-3.846, 2.221, 5.104], [-5.77, 5.552, 5.104], [-7.675, 2.225, 7.38], [-1.993, -1.077, 7.392], [-1.909, 5.604, 7.455], [-5.842, 5.54, 7.474], [-5.748, -1.142, 7.507], [-7.71, -4.408, 7.537], [-3.827, 2.215, 7.528], [-1.939, 9.907, 8.152], [-3.858, 6.721, 8.187], [-7.661, 0.035, 8.196], [-5.792, 3.251, 8.31], [-3.846, -0.02, 8.365], [-1.974, 3.45, 8.379], [-5.807, -3.336, 8.454], [-5.331, 5.333, 10.113], [-1.056, 1.536, 10.248], [-1.8, 8.952, 10.354], [-7.622, 0.834, 10.371], [-3.653, 7.541, 10.452], [-3.241, -0.251, 10.638], [-6.196, 2.682, 10.666], [-2.251, 4.207, 10.672], [-5.959, -3.374, 10.892], [-3.185, 1.349, 11.903], [-3.391, 3.089, 11.888], [-6.638, -5.083, 11.942], [-7.642, -6.496, 11.942], [-1.023, 5.192, 11.958], [-4.802, 2.031, 11.968], [-6.971, -1.914, 11.988], [-4.346, 6.457, 11.993], [-7.834, 3.283, 12.024], [-7.436, -0.278, 11.969], [-4.117, -3.213, 11.996], [-3.029, -1.83, 12.014], [-4.937, -0.558, 12.891], [-1.89, 7.617, 12.905], [-1.016, 2.837, 12.954], [-5.812, 4.354, 12.978], [-3.654, 5.683, 13.367], [-0.94, -0.026, 13.362], [-2.505, 0.801, 13.389], [-7.396, 2.382, 13.406], [-5.753, 1.764, 13.385], [-1.976, 5.139, 13.392], [-3.271, 3.957, 13.378], [-7.123, 0.641, 13.379], [-2.447, -0.948, 13.394], [-6.388, -2.53, 13.478], [-6.317, -4.286, 13.461], [-4.859, -3.367, 13.498], [-3.584, 0.464, 14.764], [-3.533, 8.276, 14.781], [-1.338, 4.344, 14.86], [-8.375, 2.195, 14.933], [-5.156, 0.997, 14.853], [-3.235, 6.644, 14.77], [-7.456, -2.855, 14.822], [-7.394, 4.968, 14.848], [-2.246, 9.413, 14.91], [-4.535, 5.537, 14.967], [-6.518, -0.073, 14.922], [-2.682, 3.253, 14.912], [-6.1, 6.104, 14.988], [-7.098, 3.334, 14.832], [-2.338, 1.629, 14.947], [-0.711, 1.09, 14.77], [-6.196, -1.702, 15.011], [-4.298, 3.815, 14.807], [-5.511, 2.698, 14.883], [-4.566, -2.223, 14.81], [-8.131, 0.482, 14.827], [-1.65, 6.034, 14.897], [-3.269, -1.197, 14.907], [-7.136, -4.523, 14.95], [-2.281, 4.161, 16.348], [-6.108, 0.832, 16.351], [-1.297, -0.828, 16.326], [-5.152, -4.152, 16.382], [-3.93, 4.581, 16.328], [-7.767, 1.264, 16.33], [-2.95, -0.147, 16.318], [-6.805, -3.458, 16.35], [-2.764, 5.891, 16.308], [-6.59, 2.556, 16.33], [-1.523, 0.872, 16.32], [-5.354, -2.456, 16.355], [-8.682, 3.848, 16.811], [-4.819, 7.217, 16.812], [-7.824, -1.19, 16.809], [-3.94, 2.122, 16.803], [-1.831, 3.299, 17.752], [-5.681, -0.049, 17.76], [-2.446, 8.592, 17.739], [-6.27, 5.267, 17.767], [-7.804, -3.545, 17.752], [-3.951, -0.231, 17.74], [-8.648, 0.99, 17.784], [-4.796, 4.304, 17.79], [-1.111, 1.691, 17.783], [-4.943, -1.65, 17.807], [-2.502, 6.859, 17.731], [-6.343, 3.531, 17.736], [-2.534, 3.406, 19.407], [-6.385, 0.069, 19.414], [-3.624, 8.098, 18.907], [-7.466, 4.759, 18.906], [-7.163, -4.684, 18.898], [-3.322, -1.356, 18.912], [-8.005, 0.616, 19.404], [-4.153, 3.947, 19.407], [-1.162, 4.393, 18.908], [-5.014, 1.057, 18.914], [-2.452, 9.31, 19.401], [-6.301, 5.968, 19.421], [-0.827, 0.997, 19.404], [-4.682, -2.344, 19.416], [-1.481, 6.071, 18.904], [-5.319, 2.737, 18.9], [-2.368, 1.655, 19.051], [-6.22, -1.673, 19.048], [-3.18, 6.481, 19.282], [-7.019, 3.143, 19.276], [-7.324, -2.951, 19.305], [-3.478, 0.389, 19.285], [-8.437, 2.234, 19.037], [-4.597, 5.564, 19.033], [-7.847, -4.54, 20.551], [-4.027, -1.243, 20.576], [-9.198, 0.117, 20.563], [-5.348, 3.443, 20.558], [-1.902, 2.299, 20.584], [-5.753, -1.045, 20.594], [-2.981, 7.745, 20.523], [-6.816, 4.394, 20.51], [-8.602, -2.956, 20.53], [-4.737, 0.362, 20.533], [-9.132, 1.859, 20.569], [-5.272, 5.188, 20.585], [-6.797, 1.503, 21.511], [-2.955, 4.826, 21.518], [-5.731, -3.405, 21.52], [-1.924, -0.053, 21.504], [-7.381, -5.403, 21.95], [-3.575, -2.084, 21.994], [-8.414, -0.476, 21.968], [-4.586, 2.865, 21.966], [-7.667, 4.084, 21.946], [-3.841, 7.484, 21.988], [-6.758, -1.157, 22.004], [-2.922, 2.225, 21.987], [-8.898, 2.833, 21.971], [-5.009, 6.182, 21.998], [-8.192, -2.169, 21.999], [-4.332, 1.174, 21.984]]}, "structure_relaxed_in_r2scan": {"lattice_angstrom": [[-1.923, 9.993, 0.0], [-7.693, -6.662, 0.0], [0.811, -1.718, 41.519]], "species": ["B", "B", "B", "B", "B", "B", "B", "B", "B", "B", "B", "B", "B", "B", "B", "B", "B", "B", "B", "B", "B", "B", "B", "B", "B", "B", "B", "B", "B", "B", "B", "B", "B", "B", "B", "B", "Sc", "Sc", "Sc", "Sc", "B", "B", "B", "B", "B", "B", "B", "B", "B", "B", "B", "B", "Si", "Si", "Si", "Si", "Si", "Si", "Si", "Sc", "Sc", "Si", "Si", "Si", "Si", "Si", "Si", "Si", "Si", "Si", "Si", "Si", "Si", "Si", "Si", "Si", "Si", "Si", "Si", "Si", "Si", "Si", "Si", "Si", "Si", "Si", "Si", "Si", "Si", "Si", "Si", "Si", "Si", "Si", "Si", "Si", "Si", "Si", "Si", "Si", "Si", "Si", "Si", "Si", "Si", "Si", "Si", "Si", "Si", "Si", "Si", "Si", "Si", "Si", "Si", "Si", "Si", "Si", "Si", "Si", "Si", "Si", "Si", "Si", "Si", "Si", "Si", "Si", "Si", "Si", "Si", "Si", "Si", "Si", "Si", "Si", "Si", "Si", "Si", "Si", "Si", "Si", "Si", "Si", "Si", "Si", "Si", "Si", "Si", "Si", "Si", "Si", "Si", "Si", "Si", "Si", "Si", "Si", "Si", "Sc", "Sc", "Si", "Si", "Si", "Si", "Si", "Si", "Si", "B", "B", "B", "B", "B", "B", "B", "B", "B", "B", "B", "B", "Sc", "Sc", "Sc", "Sc", "B", "B", "B", "B", "B", "B", "B", "B", "B", "B", "B", "B", "B", "B", "B", "B", "B", "B", "B", "B", "B", "B", "B", "B", "B", "B", "B", "B", "B", "B", "B", "B", "B", "B", "B", "B", "B", "B", "B", "B", "B", "B", "B", "B", "B", "B", "B", "B", "Sc", "Sc", "Sc", "Sc", "B", "B", "B", "B", "B", "B", "B", "B", "B", "B", "B", "B", "B", "B", "B", "B", "B", "B", "B", "B", "B", "B", "B", "B", "B", "B", "B", "B", "B", "B", "B", "B", "B", "B", "B", "B", "B", "B", "B", "B", "B", "B", "B", "B", "B", "B", "B", "B", "Sc", "Sc", "Sc", "Sc", "B", "B", "B", "B", "B", "B", "B", "B", "B", "B", "B", "B"], "cartesian_positions_angstrom": [[-1.541, 2.75, -18.124], [-2.523, 7.717, -18.045], [-4.068, 8.286, -18.119], [-6.365, 4.409, -18.035], [-5.994, -5.025, -18.087], [-3.104, 3.267, -18.029], [-5.389, -0.547, -18.026], [-9.173, 3.766, -18.052], [-4.048, 0.545, -17.995], [-8.244, -1.207, -18.078], [-7.91, -2.826, -18.008], [-5.064, 5.524, -18.049], [-6.958, -0.042, -17.954], [-4.403, 2.152, -18.036], [-5.34, 7.147, -17.99], [-8.894, 2.148, -18.037], [-6.242, -3.307, -18.078], [-7.265, 1.63, -18.064], [-3.432, 4.955, -18.051], [-6.032, 2.712, -18.026], [-1.143, 1.066, -18.045], [-2.398, -0.005, -17.994], [-5.008, -2.215, -18.047], [-2.178, 6.022, -18.013], [-6.987, -5.325, -16.633], [-0.875, 2.124, -16.653], [-3.066, -1.877, -16.579], [-7.105, -3.592, -16.617], [-7.999, -0.36, -16.557], [-4.061, 3.08, -16.549], [-5.717, 3.684, -16.564], [-1.901, 7.014, -16.561], [-3.355, -0.156, -16.527], [-4.745, -1.238, -16.542], [-4.387, 4.828, -16.559], [-8.154, 1.392, -16.556], [-1.912, 4.394, -16.152], [-4.663, -3.938, -16.14], [-5.679, 1.101, -16.08], [-0.811, -0.595, -16.058], [-6.709, 3.78, -15.213], [-7.53, -1.291, -15.187], [-8.424, 3.99, -15.143], [-7.838, 2.388, -15.174], [-5.773, -1.491, -15.136], [-1.685, 1.975, -15.175], [-3.386, 2.366, -15.119], [-4.332, 7.538, -15.116], [-2.872, 0.655, -15.108], [-2.739, 6.769, -15.119], [-6.79, -2.891, -15.094], [-4.181, 5.777, -15.145], [-7.483, -4.577, -14.062], [-1.409, 5.95, -13.843], [-2.57, -0.893, -13.834], [-5.406, 4.839, -13.833], [-4.67, 2.59, -13.57], [-6.498, -0.476, -13.57], [-6.924, 1.77, -13.496], [-4.664, -2.569, -13.332], [-2.079, 3.301, -13.238], [-7.672, -4.512, -11.599], [-1.968, -1.091, -11.572], [-1.864, 5.602, -11.493], [-5.742, 5.43, -11.479], [-5.859, -1.096, -11.303], [-3.902, 2.222, -11.321], [-7.64, 2.196, -11.304], [-3.85, 6.669, -10.744], [-1.949, 9.962, -10.709], [-5.797, -3.404, -10.673], [-3.843, -0.026, -10.613], [-1.865, 3.33, -10.584], [-7.736, -0.0, -10.463], [-5.778, 3.324, -10.451], [-3.841, 6.669, -8.34], [-1.92, 9.984, -8.319], [-5.748, -3.34, -8.288], [-3.851, -0.0, -8.256], [-1.91, 3.323, -8.229], [-7.707, -0.003, -8.151], [-5.768, 3.35, -8.145], [-3.829, -2.226, -7.483], [-1.912, 1.087, -7.474], [-1.95, 7.783, -7.463], [-7.718, 4.446, -7.458], [-3.828, 4.471, -7.463], [-7.669, -2.24, -7.456], [-5.76, 1.107, -7.439], [-7.693, -2.221, -5.104], [-1.923, 7.773, -5.104], [-5.77, 1.11, -5.104], [-7.693, 4.442, -5.104], [-1.923, 1.11, -5.104], [-3.846, 4.442, -5.104], [-3.846, -2.221, -5.104], [-5.77, -1.11, -4.318], [-7.693, 2.221, -4.318], [-3.846, 2.221, -4.318], [-5.77, 5.552, -4.318], [-7.693, -4.442, -4.318], [-1.923, 5.552, -4.318], [-1.923, -1.11, -4.318], [-5.77, -1.11, -1.963], [-7.693, 2.221, -1.963], [-3.846, 2.221, -1.963], [-5.77, 5.552, -1.963], [-7.693, -4.442, -1.963], [-1.923, 5.552, -1.963], [-1.923, -1.11, -1.963], [-3.846, 0.0, -1.178], [-5.77, 3.331, -1.178], [-1.923, 3.331, -1.178], [-3.846, 6.662, -1.178], [-5.77, -3.331, -1.178], [-7.693, 0.0, -1.178], [-1.923, 9.993, -1.178], [-3.846, 0.0, 1.178], [-5.77, 3.331, 1.178], [-1.923, 3.331, 1.178], [-3.846, 6.662, 1.178], [-5.77, -3.331, 1.178], [-7.693, 0.0, 1.178], [-1.923, 9.993, 1.178], [-1.923, 1.11, 1.963], [-3.846, 4.442, 1.963], [-7.693, -2.221, 1.963], [-1.923, 7.773, 1.963], [-3.846, -2.221, 1.963], [-5.77, 1.11, 1.963], [-7.693, 4.442, 1.963], [-1.923, 1.11, 4.318], [-3.846, 4.442, 4.318], [-7.693, -2.221, 4.318], [-1.923, 7.773, 4.318], [-3.846, -2.221, 4.318], [-5.77, 1.11, 4.318], [-7.693, 4.442, 4.318], [-7.693, -4.442, 5.104], [-1.923, 5.552, 5.104], [-5.77, -1.11, 5.104], [-7.693, 2.221, 5.104], [-1.923, -1.11, 5.104], [-3.846, 2.221, 5.104], [-5.77, 5.552, 5.104], [-7.654, 2.214, 7.385], [-1.976, -1.07, 7.389], [-1.92, 5.605, 7.464], [-5.839, 5.523, 7.461], [-5.736, -1.14, 7.499], [-7.695, -4.391, 7.523], [-3.816, 2.212, 7.532], [-1.91, 9.912, 8.152], [-3.87, 6.731, 8.189], [-7.654, 0.018, 8.211], [-5.78, 3.247, 8.337], [-3.828, -0.026, 8.373], [-1.968, 3.454, 8.396], [-5.792, -3.322, 8.468], [-5.477, 5.421, 10.127], [-0.98, 1.501, 10.248], [-1.821, 8.919, 10.365], [-7.642, 0.84, 10.393], [-3.665, 7.51, 10.48], [-3.234, -0.258, 10.665], [-6.196, 2.699, 10.699], [-2.236, 4.138, 10.708], [-5.973, -3.331, 10.916], [-3.224, 1.318, 11.969], [-3.397, 3.078, 11.968], [-6.636, -5.077, 11.966], [-7.648, -6.5, 11.96], [-1.03, 5.176, 12.013], [-4.816, 2.058, 12.026], [-6.969, -1.892, 12.022], [-4.383, 6.432, 12.012], [-7.827, 3.32, 12.062], [-7.459, -0.256, 12.017], [-4.14, -3.184, 12.04], [-3.026, -1.845, 12.035], [-4.916, -0.582, 12.929], [-1.882, 7.617, 12.957], [-0.993, 2.829, 12.999], [-5.806, 4.34, 13.029], [-3.643, 5.692, 13.398], [-0.94, -0.016, 13.392], [-2.544, 0.766, 13.424], [-7.372, 2.414, 13.433], [-5.749, 1.76, 13.428], [-1.968, 5.125, 13.434], [-3.275, 3.96, 13.427], [-7.148, 0.667, 13.437], [-2.421, -0.974, 13.407], [-6.461, -2.561, 13.495], [-6.292, -4.31, 13.481], [-4.876, -3.311, 13.528], [-3.587, 0.477, 14.829], [-3.534, 8.275, 14.821], [-1.33, 4.346, 14.911], [-8.354, 2.158, 14.934], [-5.145, 1.01, 14.904], [-3.241, 6.646, 14.806], [-7.459, -2.844, 14.88], [-7.392, 4.961, 14.894], [-2.211, 9.368, 14.897], [-4.52, 5.518, 14.981], [-6.481, -0.084, 14.926], [-2.644, 3.244, 14.93], [-6.08, 6.064, 14.977], [-7.092, 3.33, 14.879], [-2.304, 1.626, 14.951], [-0.68, 1.057, 14.838], [-6.159, -1.704, 15.003], [-4.273, 3.789, 14.877], [-5.504, 2.702, 14.925], [-4.526, -2.247, 14.893], [-8.108, 0.446, 14.907], [-1.653, 6.032, 14.94], [-3.266, -1.192, 14.918], [-7.133, -4.528, 14.97], [-2.282, 4.164, 16.378], [-6.112, 0.829, 16.377], [-1.255, -0.799, 16.34], [-5.126, -4.129, 16.401], [-3.94, 4.586, 16.378], [-7.775, 1.278, 16.382], [-2.932, -0.178, 16.343], [-6.794, -3.478, 16.377], [-2.778, 5.888, 16.337], [-6.586, 2.555, 16.364], [-1.554, 0.893, 16.357], [-5.393, -2.436, 16.398], [-8.688, 3.83, 16.855], [-4.854, 7.206, 16.856], [-7.78, -1.192, 16.855], [-3.914, 2.112, 16.874], [-1.815, 3.33, 17.776], [-5.656, -0.009, 17.784], [-2.454, 8.596, 17.77], [-6.279, 5.266, 17.798], [-7.79, -3.572, 17.77], [-3.931, -0.273, 17.747], [-8.658, 1.002, 17.822], [-4.802, 4.324, 17.832], [-1.139, 1.703, 17.814], [-4.982, -1.637, 17.846], [-2.509, 6.86, 17.754], [-6.336, 3.526, 17.768], [-2.54, 3.41, 19.415], [-6.409, 0.061, 19.407], [-3.637, 8.102, 18.941], [-7.478, 4.768, 18.945], [-7.17, -4.685, 18.945], [-3.327, -1.346, 18.97], [-8.018, 0.615, 19.43], [-4.156, 3.945, 19.437], [-1.171, 4.407, 18.957], [-5.044, 1.078, 18.988], [-2.46, 9.303, 19.422], [-6.303, 5.963, 19.445], [-0.836, 0.983, 19.416], [-4.678, -2.36, 19.431], [-1.495, 6.078, 18.943], [-5.34, 2.746, 18.964], [-2.376, 1.662, 19.089], [-6.225, -1.685, 19.118], [-3.194, 6.485, 19.304], [-7.044, 3.153, 19.293], [-7.328, -2.944, 19.31], [-3.489, 0.419, 19.265], [-8.442, 2.233, 19.081], [-4.595, 5.565, 19.089], [-7.878, -4.571, 20.586], [-4.064, -1.282, 20.626], [-9.217, 0.114, 20.59], [-5.347, 3.452, 20.602], [-1.924, 2.33, 20.623], [-5.78, -0.987, 20.644], [-2.991, 7.745, 20.548], [-6.826, 4.394, 20.546], [-8.571, -2.966, 20.557], [-4.678, 0.353, 20.576], [-9.143, 1.862, 20.609], [-5.291, 5.198, 20.633], [-6.784, 1.503, 21.527], [-2.956, 4.833, 21.541], [-5.802, -3.378, 21.526], [-1.988, -0.037, 21.512], [-7.404, -5.41, 21.992], [-3.58, -2.08, 22.047], [-8.471, -0.496, 22.008], [-4.608, 2.854, 22.012], [-7.679, 4.11, 21.984], [-3.844, 7.484, 22.008], [-6.79, -1.095, 22.033], [-2.939, 2.255, 22.015], [-8.888, 2.841, 22.008], [-5.011, 6.187, 22.044], [-8.159, -2.182, 22.015], [-4.296, 1.161, 22.024]]}}, {"contact_face": "(111)", "contact_strains_percent": [-2.8, -2.8], "area_angstrom2": 89.7, "formula": "B168Sc20Si98", "electron_barrier_eV": 0.09, "hole_barrier_eV": 1.03, "interface_energy_J_per_m2": 1.36, "k_mesh": [4, 4, 1], "largest_force_eV_per_angstrom": 0.06, "relaxation_settled": true, "thickest_mixed_layer_angstrom": 1.0, "contact_atoms": 188, "contact_atoms_over_3.6_angstrom_from_the_semiconductors": 128, "structure_from_the_learned_potential": {"lattice_angstrom": [[-1.923, 9.993, 0.0], [-7.693, -6.662, 0.0], [-1.757, 1.192, 38.264]], "species": ["B", "B", "B", "B", "B", "B", "B", "B", "B", "B", "B", "B", "B", "B", "B", "B", "B", "B", "B", "B", "B", "B", "B", "B", "B", "B", "B", "B", "B", "B", "B", "B", "B", "B", "B", "B", "Sc", "Sc", "Sc", "Sc", "B", "B", "B", "B", "B", "B", "B", "B", "B", "B", "B", "B", "Si", "Si", "Si", "Si", "Si", "Si", "Si", "Sc", "Sc", "Si", "Si", "Si", "Si", "Si", "Si", "Si", "Si", "Si", "Si", "Si", "Si", "Si", "Si", "Si", "Si", "Si", "Si", "Si", "Si", "Si", "Si", "Si", "Si", "Si", "Si", "Si", "Si", "Si", "Si", "Si", "Si", "Si", "Si", "Si", "Si", "Si", "Si", "Si", "Si", "Si", "Si", "Si", "Si", "Si", "Si", "Si", "Si", "Si", "Si", "Si", "Si", "Si", "Si", "Si", "Si", "Si", "Si", "Si", "Si", "Si", "Si", "Si", "Si", "Si", "Si", "Si", "Si", "Si", "Si", "Si", "Si", "Si", "Si", "Si", "Si", "Si", "Si", "Si", "Si", "Si", "Si", "Si", "Si", "Sc", "Sc", "Si", "Si", "Si", "Si", "Si", "Si", "Si", "B", "B", "B", "B", "B", "B", "B", "B", "B", "B", "B", "B", "Sc", "Sc", "Sc", "Sc", "B", "B", "B", "B", "B", "B", "B", "B", "B", "B", "B", "B", "B", "B", "B", "B", "B", "B", "B", "B", "B", "B", "B", "B", "B", "B", "B", "B", "B", "B", "B", "B", "B", "B", "B", "B", "B", "B", "B", "B", "B", "B", "B", "B", "B", "B", "B", "B", "Sc", "Sc", "Sc", "Sc", "B", "B", "B", "B", "B", "B", "B", "B", "B", "B", "B", "B", "B", "B", "B", "B", "B", "B", "B", "B", "B", "B", "B", "B", "B", "B", "B", "B", "B", "B", "B", "B", "B", "B", "B", "B", "B", "B", "B", "B", "B", "B", "B", "B", "B", "B", "B", "B", "Sc", "Sc", "Sc", "Sc", "B", "B", "B", "B", "B", "B", "B", "B", "B", "B", "B", "B"], "cartesian_positions_angstrom": [[-8.071, 1.566, -14.931], [-4.188, 4.976, -14.814], [-7.065, -3.401, -14.868], [-4.541, 6.584, -14.896], [-6.085, -0.615, -15.015], [-8.323, 3.193, -14.82], [-2.21, 2.648, -14.82], [-3.183, -0.024, -14.742], [-1.312, 5.374, -14.93], [-5.207, 2.106, -14.844], [-7.34, -1.771, -14.743], [-1.582, -0.651, -14.918], [-3.54, 1.587, -14.775], [-7.033, 4.353, -14.889], [-4.498, -1.12, -14.918], [-0.319, 0.424, -14.854], [-3.219, 7.658, -14.792], [-6.471, 1.027, -14.776], [-1.663, 7.073, -14.843], [-0.655, 2.112, -14.83], [-5.459, 3.818, -14.84], [-2.587, 4.315, -14.888], [-4.236, -2.831, -14.799], [-5.459, -3.948, -14.757], [-6.767, -0.14, -13.477], [-8.308, 0.704, -13.441], [-4.477, 4.049, -13.358], [-8.231, -1.057, -13.404], [-7.311, -4.298, -13.388], [-5.12, 7.281, -13.36], [-7.068, -6.048, -13.35], [-4.316, 2.303, -13.339], [-3.638, -1.0, -13.35], [-1.936, -1.496, -13.384], [-2.867, 3.31, -13.358], [-7.606, 5.037, -13.343], [-2.936, 6.08, -12.96], [-6.774, 2.713, -12.924], [-5.733, -2.319, -12.868], [-1.865, 0.984, -12.882], [-4.366, -0.261, -11.98], [-2.863, 8.485, -11.994], [-4.883, 1.447, -11.953], [-7.79, -3.437, -11.982], [-6.015, 0.097, -11.96], [-8.838, 1.385, -11.952], [-1.892, 3.427, -11.929], [-6.688, 5.359, -11.914], [-9.324, 3.062, -11.906], [-5.054, 4.674, -11.878], [-8.575, -1.84, -11.87], [-5.231, 6.392, -11.861], [-7.807, -0.18, -10.873], [-5.054, 3.047, -10.647], [-4.144, 7.591, -10.648], [-6.159, -3.964, -10.617], [-7.805, -5.612, -10.431], [-3.261, -0.149, -10.391], [-2.277, 2.163, -10.365], [-3.027, 4.862, -10.243], [-7.842, 2.445, -9.947], [-7.73, -0.04, -8.405], [-5.802, -3.345, -8.367], [-5.707, 3.311, -8.323], [-3.848, 6.807, -8.351], [-1.943, 3.249, -8.213], [-0.047, 0.091, -8.183], [-3.902, -0.034, -8.179], [-7.701, -2.244, -7.499], [-1.9, 7.793, -7.489], [-5.831, 1.098, -7.482], [-3.852, 4.5, -7.482], [-7.669, 4.468, -7.464], [-3.903, -2.257, -7.469], [-2.008, 1.071, -7.368], [-7.693, -2.221, -5.104], [-1.923, 7.773, -5.104], [-5.77, 1.11, -5.104], [-7.693, 4.442, -5.104], [-1.923, 1.11, -5.104], [-3.846, 4.442, -5.104], [-3.846, -2.221, -5.104], [-5.77, -1.11, -4.318], [-7.693, 2.221, -4.318], [-3.846, 2.221, -4.318], [-5.77, 5.552, -4.318], [-7.693, -4.442, -4.318], [-1.923, 5.552, -4.318], [-1.923, -1.11, -4.318], [-5.77, -1.11, -1.963], [-7.693, 2.221, -1.963], [-3.846, 2.221, -1.963], [-5.77, 5.552, -1.963], [-7.693, -4.442, -1.963], [-1.923, 5.552, -1.963], [-1.923, -1.11, -1.963], [-3.846, 0.0, -1.178], [-5.77, 3.331, -1.178], [-1.923, 3.331, -1.178], [-3.846, 6.662, -1.178], [-5.77, -3.331, -1.178], [-7.693, 0.0, -1.178], [-1.923, 9.993, -1.178], [-3.846, 0.0, 1.178], [-5.77, 3.331, 1.178], [-1.923, 3.331, 1.178], [-3.846, 6.662, 1.178], [-5.77, -3.331, 1.178], [-7.693, 0.0, 1.178], [-1.923, 9.993, 1.178], [-1.923, 1.11, 1.963], [-3.846, 4.442, 1.963], [-7.693, -2.221, 1.963], [-1.923, 7.773, 1.963], [-3.846, -2.221, 1.963], [-5.77, 1.11, 1.963], [-7.693, 4.442, 1.963], [-1.923, 1.11, 4.318], [-3.846, 4.442, 4.318], [-7.693, -2.221, 4.318], [-1.923, 7.773, 4.318], [-3.846, -2.221, 4.318], [-5.77, 1.11, 4.318], [-7.693, 4.442, 4.318], [-7.693, -4.442, 5.104], [-1.923, 5.552, 5.104], [-5.77, -1.11, 5.104], [-7.693, 2.221, 5.104], [-1.923, -1.11, 5.104], [-3.846, 2.221, 5.104], [-5.77, 5.552, 5.104], [-3.776, 2.189, 7.384], [-1.874, 5.576, 7.456], [-5.8, -1.202, 7.462], [-5.794, 5.558, 7.471], [-1.934, -1.163, 7.49], [-7.65, -4.413, 7.479], [-7.708, 2.198, 7.501], [-5.675, 3.316, 8.157], [-1.905, 3.351, 8.182], [-3.935, -0.008, 8.198], [-3.84, 6.55, 8.306], [-0.087, 0.066, 8.331], [-7.636, -0.019, 8.351], [-5.754, -3.38, 8.449], [-2.527, -1.462, 10.241], [-7.572, 3.112, 10.252], [-4.772, 2.967, 10.36], [-2.553, 3.836, 10.36], [-4.479, 0.652, 10.429], [-7.132, 0.351, 10.628], [-3.533, 5.944, 10.647], [-0.619, 0.39, 10.648], [-5.72, -3.461, 10.882], [-2.317, 8.727, 11.814], [-2.275, 6.955, 11.903], [-8.464, 1.254, 11.882], [-6.557, 5.064, 11.943], [-4.923, -1.83, 11.918], [-5.618, -0.19, 11.983], [-5.866, 3.486, 11.945], [-1.467, 3.518, 11.962], [-7.507, -3.553, 11.972], [-1.068, 1.837, 11.992], [-3.865, -0.496, 11.964], [-4.796, 4.85, 12.018], [-3.631, 2.243, 12.875], [-7.699, -1.157, 12.878], [-8.632, 3.915, 12.927], [-4.729, 7.146, 12.949], [-2.472, 5.975, 13.35], [-6.083, 0.768, 13.361], [-2.118, 4.237, 13.366], [-1.116, -0.779, 13.33], [-2.818, -0.282, 13.322], [-1.528, 0.928, 13.37], [-6.166, 2.532, 13.351], [-7.642, 1.557, 13.36], [-5.167, -4.24, 13.457], [-3.783, 4.803, 13.386], [-5.175, -2.518, 13.47], [-6.693, -3.359, 13.475], [-6.999, 3.308, 14.757], [-6.062, -1.701, 14.762], [-3.464, 8.24, 14.756], [-2.497, 3.253, 14.799], [-3.112, 6.632, 14.867], [-6.302, -0.061, 14.876], [-5.014, 1.118, 14.748], [-3.445, 0.574, 14.732], [-2.132, 1.65, 14.868], [-7.904, 0.493, 14.747], [-1.467, 6.07, 14.806], [-7.27, 4.931, 14.944], [-0.506, 1.065, 14.825], [-6.01, 6.126, 14.83], [-6.943, -4.5, 14.784], [-4.445, 5.561, 14.809], [-8.274, 2.159, 14.912], [-4.106, 3.882, 14.912], [-5.365, 2.801, 14.893], [-3.146, -1.105, 14.934], [-7.326, -2.842, 15.016], [-1.207, 4.36, 14.912], [-2.159, 9.345, 14.884], [-4.419, -2.176, 14.974], [-7.053, 0.742, 16.291], [-2.999, 3.956, 16.305], [-6.117, -4.234, 16.328], [-2.013, -1.059, 16.292], [-7.209, 2.489, 16.29], [-3.522, 5.625, 16.309], [-6.238, -2.474, 16.331], [-2.551, 0.613, 16.277], [-5.63, 1.82, 16.299], [-1.796, 5.176, 16.325], [-4.678, -3.157, 16.366], [-0.816, 0.151, 16.321], [-0.904, 2.672, 16.796], [-4.726, -0.503, 16.797], [-1.818, 7.691, 16.769], [-5.669, 4.427, 16.798], [-6.742, -1.714, 17.777], [-3.253, 1.326, 17.698], [-7.718, 3.26, 17.749], [-4.246, 6.31, 17.723], [-7.483, -0.15, 17.717], [-3.215, 3.067, 17.757], [-6.53, -5.152, 17.724], [-2.21, -1.954, 17.756], [-8.502, -1.553, 17.726], [-4.746, 2.201, 17.71], [-7.544, -6.556, 17.728], [-3.783, -2.744, 17.753], [-7.776, 0.563, 19.27], [-4.147, 3.87, 19.048], [-6.813, -4.432, 19.261], [-3.217, -1.16, 18.985], [-7.362, -2.837, 19.01], [-3.299, 0.524, 19.236], [-8.325, 2.158, 19.008], [-4.235, 5.552, 19.281], [-6.192, -0.171, 18.885], [-2.525, 3.419, 19.363], [-7.147, 4.833, 18.879], [-3.514, 8.431, 19.378], [-1.433, 6.237, 18.876], [-5.371, 2.598, 19.355], [-0.464, 1.231, 18.892], [-4.413, -2.423, 19.401], [-1.258, 4.56, 19.383], [-4.922, 0.964, 18.903], [-2.225, 9.549, 19.384], [-5.861, 5.956, 18.892], [-6.022, -1.842, 19.394], [-2.079, 1.788, 18.901], [-6.98, 3.16, 19.364], [-3.041, 6.819, 18.87], [-7.66, -2.117, 20.552], [-4.253, 1.326, 20.512], [-8.63, 2.874, 20.55], [-5.235, 6.342, 20.511], [-8.415, -0.566, 20.491], [-4.21, 3.05, 20.568], [-7.416, -5.532, 20.506], [-3.212, -1.912, 20.548], [-6.651, -0.706, 20.54], [-2.703, 2.165, 20.551], [-7.599, 4.277, 20.535], [-3.674, 7.139, 20.521], [-1.763, -0.035, 21.477], [-5.63, -3.305, 21.496], [-2.749, 4.882, 21.472], [-6.566, 1.739, 21.467], [-7.89, -4.752, 21.954], [-3.944, -1.203, 21.952], [-8.928, 0.187, 21.941], [-4.93, 3.753, 21.98], [-8.082, -3.014, 21.97], [-4.47, 0.471, 21.983], [-9.045, 1.94, 21.947], [-5.428, 5.44, 21.961], [-1.792, 2.54, 21.951], [-5.664, -0.756, 21.944], [-2.799, 7.532, 21.924], [-6.647, 4.24, 21.952]]}, "structure_relaxed_in_r2scan": {"lattice_angstrom": [[-1.923, 9.993, 0.0], [-7.693, -6.662, 0.0], [-1.761, 1.179, 38.309]], "species": ["B", "B", "B", "B", "B", "B", "B", "B", "B", "B", "B", "B", "B", "B", "B", "B", "B", "B", "B", "B", "B", "B", "B", "B", "B", "B", "B", "B", "B", "B", "B", "B", "B", "B", "B", "B", "Sc", "Sc", "Sc", "Sc", "B", "B", "B", "B", "B", "B", "B", "B", "B", "B", "B", "B", "Si", "Si", "Si", "Si", "Si", "Si", "Si", "Sc", "Sc", "Si", "Si", "Si", "Si", "Si", "Si", "Si", "Si", "Si", "Si", "Si", "Si", "Si", "Si", "Si", "Si", "Si", "Si", "Si", "Si", "Si", "Si", "Si", "Si", "Si", "Si", "Si", "Si", "Si", "Si", "Si", "Si", "Si", "Si", "Si", "Si", "Si", "Si", "Si", "Si", "Si", "Si", "Si", "Si", "Si", "Si", "Si", "Si", "Si", "Si", "Si", "Si", "Si", "Si", "Si", "Si", "Si", "Si", "Si", "Si", "Si", "Si", "Si", "Si", "Si", "Si", "Si", "Si", "Si", "Si", "Si", "Si", "Si", "Si", "Si", "Si", "Si", "Si", "Si", "Si", "Si", "Si", "Si", "Si", "Sc", "Sc", "Si", "Si", "Si", "Si", "Si", "Si", "Si", "B", "B", "B", "B", "B", "B", "B", "B", "B", "B", "B", "B", "Sc", "Sc", "Sc", "Sc", "B", "B", "B", "B", "B", "B", "B", "B", "B", "B", "B", "B", "B", "B", "B", "B", "B", "B", "B", "B", "B", "B", "B", "B", "B", "B", "B", "B", "B", "B", "B", "B", "B", "B", "B", "B", "B", "B", "B", "B", "B", "B", "B", "B", "B", "B", "B", "B", "Sc", "Sc", "Sc", "Sc", "B", "B", "B", "B", "B", "B", "B", "B", "B", "B", "B", "B", "B", "B", "B", "B", "B", "B", "B", "B", "B", "B", "B", "B", "B", "B", "B", "B", "B", "B", "B", "B", "B", "B", "B", "B", "B", "B", "B", "B", "B", "B", "B", "B", "B", "B", "B", "B", "Sc", "Sc", "Sc", "Sc", "B", "B", "B", "B", "B", "B", "B", "B", "B", "B", "B", "B"], "cartesian_positions_angstrom": [[-8.067, 1.582, -14.947], [-4.222, 4.982, -14.865], [-7.075, -3.382, -14.91], [-4.535, 6.595, -14.921], [-6.105, -0.616, -15.026], [-8.358, 3.199, -14.874], [-2.215, 2.668, -14.848], [-3.237, -0.005, -14.848], [-1.366, 5.404, -14.908], [-5.215, 2.138, -14.868], [-7.385, -1.762, -14.813], [-1.62, -0.614, -14.91], [-3.557, 1.607, -14.846], [-7.061, 4.369, -14.914], [-4.532, -1.124, -14.917], [-0.353, 0.447, -14.852], [-3.222, 7.684, -14.839], [-6.458, 1.046, -14.826], [-1.673, 7.108, -14.898], [-0.66, 2.134, -14.86], [-5.502, 3.829, -14.863], [-2.62, 4.338, -14.872], [-4.233, -2.82, -14.844], [-5.464, -3.921, -14.798], [-6.772, -0.065, -13.5], [-8.349, 0.7, -13.467], [-4.489, 4.052, -13.404], [-8.205, -1.059, -13.422], [-7.315, -4.267, -13.413], [-5.129, 7.297, -13.395], [-7.053, -6.03, -13.384], [-4.299, 2.3, -13.374], [-3.607, -0.962, -13.403], [-1.916, -1.514, -13.394], [-2.865, 3.312, -13.372], [-7.608, 5.086, -13.372], [-2.942, 6.134, -12.984], [-6.777, 2.671, -12.969], [-5.771, -2.28, -12.904], [-1.964, 0.993, -12.947], [-4.331, -0.232, -12.036], [-2.84, 8.472, -12.015], [-4.873, 1.447, -12.015], [-7.771, -3.405, -12.016], [-6.005, 0.113, -12.003], [-8.818, 1.384, -11.979], [-1.866, 3.406, -11.95], [-6.695, 5.444, -11.968], [-9.279, 3.057, -11.932], [-5.081, 4.677, -11.937], [-8.57, -1.825, -11.903], [-5.237, 6.412, -11.917], [-7.771, -0.18, -10.894], [-5.139, 3.041, -10.703], [-4.146, 7.572, -10.645], [-6.159, -3.946, -10.636], [-7.749, -5.637, -10.418], [-3.266, -0.134, -10.4], [-2.149, 2.11, -10.358], [-3.049, 4.727, -10.268], [-7.876, 2.383, -9.942], [-7.73, -0.049, -8.402], [-5.813, -3.369, -8.362], [-5.694, 3.324, -8.346], [-3.855, 6.806, -8.355], [-1.945, 3.246, -8.207], [-0.05, 0.069, -8.161], [-3.917, -0.053, -8.176], [-7.695, -2.251, -7.491], [-1.909, 7.778, -7.478], [-5.829, 1.103, -7.484], [-3.856, 4.505, -7.476], [-7.669, 4.45, -7.461], [-3.911, -2.275, -7.46], [-2.017, 1.061, -7.371], [-7.693, -2.221, -5.104], [-1.923, 7.773, -5.104], [-5.77, 1.11, -5.104], [-7.693, 4.442, -5.104], [-1.923, 1.11, -5.104], [-3.846, 4.442, -5.104], [-3.846, -2.221, -5.104], [-5.77, -1.11, -4.318], [-7.693, 2.221, -4.318], [-3.846, 2.221, -4.318], [-5.77, 5.552, -4.318], [-7.693, -4.442, -4.318], [-1.923, 5.552, -4.318], [-1.923, -1.11, -4.318], [-5.77, -1.11, -1.963], [-7.693, 2.221, -1.963], [-3.846, 2.221, -1.963], [-5.77, 5.552, -1.963], [-7.693, -4.442, -1.963], [-1.923, 5.552, -1.963], [-1.923, -1.11, -1.963], [-3.846, 0.0, -1.178], [-5.77, 3.331, -1.178], [-1.923, 3.331, -1.178], [-3.846, 6.662, -1.178], [-5.77, -3.331, -1.178], [-7.693, 0.0, -1.178], [-1.923, 9.993, -1.178], [-3.846, 0.0, 1.178], [-5.77, 3.331, 1.178], [-1.923, 3.331, 1.178], [-3.846, 6.662, 1.178], [-5.77, -3.331, 1.178], [-7.693, 0.0, 1.178], [-1.923, 9.993, 1.178], [-1.923, 1.11, 1.963], [-3.846, 4.442, 1.963], [-7.693, -2.221, 1.963], [-1.923, 7.773, 1.963], [-3.846, -2.221, 1.963], [-5.77, 1.11, 1.963], [-7.693, 4.442, 1.963], [-1.923, 1.11, 4.318], [-3.846, 4.442, 4.318], [-7.693, -2.221, 4.318], [-1.923, 7.773, 4.318], [-3.846, -2.221, 4.318], [-5.77, 1.11, 4.318], [-7.693, 4.442, 4.318], [-7.693, -4.442, 5.104], [-1.923, 5.552, 5.104], [-5.77, -1.11, 5.104], [-7.693, 2.221, 5.104], [-1.923, -1.11, 5.104], [-3.846, 2.221, 5.104], [-5.77, 5.552, 5.104], [-3.798, 2.19, 7.384], [-1.892, 5.579, 7.453], [-5.803, -1.207, 7.448], [-5.801, 5.568, 7.464], [-1.929, -1.166, 7.478], [-7.669, -4.42, 7.479], [-7.73, 2.185, 7.489], [-5.696, 3.326, 8.158], [-1.921, 3.354, 8.184], [-3.929, -0.02, 8.182], [-3.847, 6.554, 8.321], [-0.094, 0.054, 8.348], [-7.633, -0.03, 8.346], [-5.766, -3.378, 8.44], [-2.445, -1.368, 10.28], [-7.536, 2.994, 10.263], [-4.776, 2.939, 10.357], [-2.583, 3.842, 10.372], [-4.51, 0.638, 10.431], [-7.117, 0.27, 10.637], [-3.562, 5.968, 10.666], [-0.504, 0.419, 10.682], [-5.74, -3.441, 10.857], [-2.258, 8.743, 11.859], [-2.33, 6.987, 11.945], [-8.448, 1.16, 11.91], [-6.574, 5.084, 11.939], [-4.896, -1.834, 11.917], [-5.592, -0.216, 12.004], [-5.894, 3.486, 11.951], [-1.495, 3.511, 11.993], [-7.503, -3.532, 11.975], [-1.047, 1.84, 12.047], [-3.843, -0.482, 11.971], [-4.836, 4.876, 12.044], [-3.621, 2.227, 12.906], [-7.659, -1.165, 12.908], [-8.595, 3.933, 12.969], [-4.736, 7.124, 12.981], [-2.48, 5.983, 13.363], [-6.026, 0.773, 13.354], [-2.144, 4.229, 13.399], [-1.094, -0.776, 13.348], [-2.802, -0.255, 13.34], [-1.5, 0.931, 13.394], [-6.187, 2.525, 13.359], [-7.628, 1.467, 13.375], [-5.123, -4.228, 13.457], [-3.8, 4.832, 13.391], [-5.206, -2.496, 13.461], [-6.69, -3.419, 13.468], [-6.942, 3.314, 14.82], [-6.034, -1.686, 14.798], [-3.43, 8.25, 14.794], [-2.458, 3.254, 14.862], [-3.121, 6.64, 14.884], [-6.309, -0.059, 14.867], [-5.007, 1.106, 14.774], [-3.445, 0.564, 14.762], [-2.129, 1.647, 14.887], [-7.926, 0.491, 14.805], [-1.484, 6.073, 14.832], [-7.259, 4.928, 14.947], [-0.501, 1.067, 14.856], [-6.0, 6.118, 14.86], [-6.947, -4.5, 14.818], [-4.442, 5.555, 14.84], [-8.246, 2.184, 14.881], [-4.066, 3.873, 14.894], [-5.309, 2.793, 14.86], [-3.122, -1.106, 14.93], [-7.309, -2.822, 14.997], [-1.176, 4.376, 14.9], [-2.118, 9.37, 14.87], [-4.384, -2.184, 14.952], [-7.028, 0.734, 16.303], [-3.027, 3.956, 16.337], [-6.096, -4.231, 16.335], [-2.021, -1.064, 16.315], [-7.245, 2.462, 16.314], [-3.506, 5.632, 16.327], [-6.258, -2.484, 16.349], [-2.537, 0.609, 16.286], [-5.634, 1.846, 16.294], [-1.791, 5.151, 16.332], [-4.677, -3.135, 16.37], [-0.808, 0.141, 16.328], [-0.883, 2.696, 16.815], [-4.709, -0.539, 16.834], [-1.8, 7.713, 16.807], [-5.657, 4.418, 16.829], [-6.756, -1.734, 17.794], [-3.24, 1.327, 17.697], [-7.741, 3.231, 17.763], [-4.227, 6.317, 17.728], [-7.449, -0.158, 17.718], [-3.23, 3.067, 17.779], [-6.496, -5.158, 17.723], [-2.225, -1.95, 17.774], [-8.507, -1.536, 17.731], [-4.75, 2.181, 17.71], [-7.555, -6.535, 17.738], [-3.783, -2.76, 17.762], [-7.784, 0.562, 19.26], [-4.136, 3.878, 19.086], [-6.823, -4.434, 19.252], [-3.208, -1.158, 19.019], [-7.35, -2.849, 19.041], [-3.305, 0.511, 19.22], [-8.313, 2.147, 19.045], [-4.242, 5.545, 19.272], [-6.197, -0.171, 18.92], [-2.512, 3.42, 19.365], [-7.153, 4.838, 18.92], [-3.501, 8.428, 19.379], [-1.444, 6.232, 18.901], [-5.363, 2.597, 19.352], [-0.48, 1.227, 18.922], [-4.41, -2.419, 19.396], [-1.249, 4.555, 19.376], [-4.928, 0.959, 18.92], [-2.219, 9.544, 19.38], [-5.871, 5.955, 18.921], [-6.012, -1.844, 19.399], [-2.085, 1.784, 18.929], [-6.966, 3.158, 19.359], [-3.045, 6.813, 18.899], [-7.675, -2.122, 20.573], [-4.233, 1.32, 20.511], [-8.652, 2.871, 20.577], [-5.21, 6.329, 20.526], [-8.4, -0.558, 20.498], [-4.227, 3.044, 20.594], [-7.408, -5.529, 20.518], [-3.234, -1.928, 20.573], [-6.646, -0.721, 20.558], [-2.704, 2.19, 20.573], [-7.591, 4.252, 20.555], [-3.672, 7.157, 20.542], [-1.796, -0.03, 21.474], [-5.629, -3.312, 21.488], [-2.779, 4.919, 21.463], [-6.584, 1.704, 21.47], [-7.89, -4.754, 21.96], [-3.963, -1.218, 21.966], [-8.904, 0.196, 21.938], [-4.937, 3.756, 21.994], [-8.085, -3.024, 21.988], [-4.439, 0.46, 21.971], [-9.055, 1.932, 21.97], [-5.412, 5.439, 21.976], [-1.8, 2.531, 21.979], [-5.678, -0.737, 21.965], [-2.797, 7.504, 21.951], [-6.652, 4.254, 21.975]]}}], "notes_on_the_results": {"notes": ["the chemical potentials given are in the middle of the range that the two crystals allow; the search could add or remove atoms at those, as if from a reservoir, and the interface energy includes what that gained; had the two crystals been their only source, with pure elements left over, the same cells would give about 2.1 J/m², or less if those elements reacted in turn", "at electron barriers under 0.11 eV the Fermi level is inside r²SCAN's own conduction band, whose electrons may hold the barrier up"]}, "run_times": ["structure search with the learned potential PET-MAD, 2 runs (286 to 300 atoms): 1,101 to 1,808 s each on 16 vCPUs (AMD EPYC, Intel Xeon).", "r²SCAN relaxation in our DFT code, 2 runs (286 to 300 atoms): 236 to 331 s each on 16 vCPUs (AMD EPYC).", "r²SCAN single point in our DFT code (300 atoms): 385 s on 60 vCPUs (AMD EPYC).", "r²SCAN single point in our DFT code (286 atoms): 952 s on 16 vCPUs (Intel Xeon)."]}